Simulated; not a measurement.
{"formula": "SrBeUN3", "space_group": "P2_1/m", "property": "relaxed structure and formation energy", "method": {"name": "r²SCAN", "program": "dft", "known_error": "On compounds of Pa to Cm in our tests, with or without rVV10, it missed over 50 measured formation enthalpies by 0.07 to 0.08 eV per atom and 147 volumes by 2.2% on average. Its competing phases and elements may have used any of our builds. Put on one zero, their energies agreed within 0.13 meV per atom in nine of ten, but about one magnetic run in fifty ended in another state."}, "notes": ["A learned potential took the relaxation's first steps, and DFT finished it. No distortion of lower symmetry was looked for, except any that an order of spins or orbitals brings, so the crystal may be unstable against one.", "The values with spin–orbit coupling rest on a further run, with no atom moved and the spins started along c. All the others leave it out. With Pa to Cm we haven't tested the coupling's effect on the formation energy against measurement, and it can differ much between functionals and between programs.", "The hull is built from a list of measured and predicted phases of these elements, in the same method. Most of those were relaxed by a learned potential and then loosely by DFT, which in a few left the potential's cell as it was.", "In our tests the cohesive energies of Th to Cm missed by up to 1 eV per atom.", "A label such as N1 counts that element's sites, in the structure's order.", "Our list of phases has no other structure of this formula, so none was compared.", "A partly filled 5f shell has several states in r²SCAN, and a calculation can end in one that is up to 0.1 eV per atom above the lowest, with another gap and another ranking of the magnetic orders. In our tests against measurement, r²SCAN bound U₂N₃ too strongly, by 0.12 to 0.15 eV per atom, though it had UN's formation energy right.", "The moments on uranium are the spins alone, without the orbital moment, which opposes the spin and is usually as large or larger. The real moments on uranium, and their order, may be quite different, or they may vanish.", "Uranium has no stable isotope, so this crystal is radioactive.", "Its gap is called direct or indirect in the zone of the magnetic cell, which is twice as large as the crystal's primitive cell and folds its bands. r²SCAN puts the filled 5f levels of uranium too high and the empty ones too low, so the real gap may be much wider than r²SCAN's.", "With spin–orbit coupling a gap in r²SCAN is usually too narrow, so it needn't be nearer the real one than the gap without.", "r²SCAN can choose the wrong magnetic order, or give one to a crystal that really has none."], "structure": {"cell": {"a": 7.117, "b": 3.43, "c": 7.331, "beta": 103.44}, "sites": [["Sr", "2e", 0.2315, 0.25, 0.1871], ["Be", "2e", 0.5986, 0.25, 0.0681], ["U", "2e", 0.1756, 0.25, 0.6696], ["N", "2e", 0.4766, 0.25, 0.8437], ["N", "2e", 0.8432, 0.25, 0.1344], ["N", "2e", 0.8543, 0.25, 0.5458]], "relaxed_in": "r²SCAN", "before_relaxation": {"source": "a calculated one from the Alexandria database", "space_group": "P2_1/m", "cell": {"a": 7.141, "b": 3.415, "c": 7.37, "beta": 103.58}, "sites": [["Sr", "2e", 0.2292, 0.25, 0.1853], ["Be", "2e", 0.5989, 0.25, 0.0694], ["U", "2e", 0.1757, 0.25, 0.6688], ["N", "2e", 0.4756, 0.25, 0.8435], ["N", "2e", 0.8438, 0.25, 0.1336], ["N", "2e", 0.8572, 0.25, 0.5476]]}}, "values": {"formation_energy_eV_per_atom": -1.398, "energy_above_hull_meV_per_atom": 35, "cohesive_energy_eV_per_atom": 5.64, "band_gap_eV": 1.01, "gap_is_direct": false, "least_direct_gap_eV": 1.08, "density_g_per_cm3": 7.19, "volume_Å3_per_atom": 14.5, "magnetic_order": "antiferromagnetic", "kind_of_order_is_decided_in_this_method": true, "net_moment_μB_per_formula_unit": 0.0, "formation_energy_with_spin_orbit_eV_per_atom": -1.424, "band_gap_with_spin_orbit_eV": 0.83, "dimensions_of_bonding": 3, "is_polar": false, "nearest_neighbours_Å": {"Be–N": 1.67, "U–N": 2.22, "Sr–N": 2.7}, "neighbours": {"Sr": "7 N at 2.70 to 2.86 Å [1 more N at 3.38 Å]", "Be": "4 N (1 at 1.67, 1 at 1.70 and 2 at 1.95 Å, the nearest two 123° apart) [BeN₄, with angles of 102, 104 and 123°]", "U": "6 N (1 at 2.22, 3 at 2.26 and 2 at 2.31 Å), 2 Be at 2.79 Å and 4 U (2 at 3.43 and 2 at 3.53 Å) [UN₆ octahedron, angles 79 to 108°]", "N1": "3 Be (1 at 1.67 and 2 at 1.95 Å), 1 U at 2.22 Å and 2 Sr at 2.74 Å", "N2": "1 Be at 1.70 Å, 2 U at 2.26 Å and 3 Sr (1 at 2.70 and 2 at 2.86 Å)", "N3": "3 U (1 at 2.26 and 2 at 2.31 Å) and 2 Sr at 2.78 Å"}, "shortest_distances_of_other_pairs_Å": {"Be–Be": 2.29, "Sr–Be": 2.94, "Sr–Sr": 3.43, "Sr–U": 3.65}, "lowest_mixture_of_other_formulas": [{"formula": "SrU2N4", "space_group": "Fd-3m", "share_of_atoms": 0.583, "formation_energy_eV_per_atom": -1.583, "structure_is_by_analogy": true}, {"formula": "SrBe2N2", "space_group": "I4/mcm", "share_of_atoms": 0.417, "formation_energy_eV_per_atom": -1.223, "structure_is_from": "the Materials Project"}], "energy_above_that_mixture_meV_per_atom": 35}, "notes_on_the_results": {"notes": ["Through its 7 N, Sr shares faces with 2 Sr, edges with 2 Sr, 3 Be and 4 U, and corners with 3 Be and 6 U. Through its 4 N, Be shares edges with 3 Sr, 2 Be and 2 U, and corners with 3 Sr, 2 Be (Be–N–Be 123°) and 1 U. Through its 6 N, U shares edges with 4 Sr, 2 Be and 4 U, and corners with 6 Sr and 1 Be.", "The formation energy is relative to fcc Sr (ferromagnetic in r²SCAN, unlike the real metal; the moments lower that metal by about 8 meV per Sr atom), hcp Be, α-U and N₂ molecules."]}, "run_times": {"relaxation_and_ground_state": ["The learned potential PET-OMat, first guess at the structure, which DFT may not use (12 atoms): 12 s on 4 vCPUs (AMD EPYC).", "r²SCAN single point, 9 runs (12 atoms): from 11 s (100 k-points, light settings) to 43 s (100 k-points, spin-polarised, light settings) on 4 vCPUs (Intel Xeon), summing to 3.7 min.", "r²SCAN single point, 14 runs (spin-polarised): from 9 s (24 atoms, 50 k-points, light settings) to 89 s (24 atoms, 144 k-points) on 16 vCPUs (Intel Xeon), summing to 5.9 min.", "r²SCAN relaxation, 3 runs (spin-polarised): from 2.0 min (12 atoms, 100 k-points, 8 steps) to 7.1 min (24 atoms, 144 k-points, 6 steps) on 16 vCPUs (Intel Xeon), summing to 16 min.", "r²SCAN single point with band energies, 4 runs (24 atoms, spin-polarised): from 15 s (18 k-points, bands at 15 k-points) to 98 s (144 k-points, bands at 125 k-points) on 16 vCPUs (Intel Xeon), summing to 4.4 min.", "r²SCAN+SOC single point with band energies, 2 runs (24 atoms, 18 k-points): 42 s (bands at 15 k-points) and 44 s (with a search for the band edges over many further k-points) on 16 vCPUs (Intel Xeon).", "Together these used 7.5 vCPU-hours."]}}